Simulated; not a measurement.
{"formula": "Sr2CaNbO6", "space_group": "C2/m", "property": "plasma frequency and Fermi velocity", "method": {"name": "r²SCAN", "program": "The DFT code and BoltzTraP2 26.3.1", "known_error": "In our tests on 28 metals, its plasma frequencies missed the measured ones by 13% in the median and were mostly too high, most of all in the magnets Fe and FeSn, at 1.7 and 2.6 times the measured."}, "notes": ["BoltzTraP2 interpolated the bands from 2796 irreducible k-points. The sums over the Fermi surface are at 300 K, without spin–orbit coupling. The plasma frequency is Drude's, unscreened. All electrons are taken to have one mean free path λ, which isn't calculated. Correlations that make electrons heavier are left out.", "These are the figures of the magnetic order that is given, and can change much with that order.", "The remaining notes are on the crystal's structure and ground state.", "r²SCAN can give a metal moments that are too large, or that the real one lacks, and can choose the wrong order."], "caution": "The crystal's structure or ground state is in some doubt; see the notes after the results.", "values": {"plasma_frequency_eV": 0.89, "rms_fermi_velocity_1e5_m_per_s": 0.88, "resistivity_times_mean_free_path_1e-16_ohm_m2": 60.2, "lowest_plasma_frequency_eV": 0.75, "highest_plasma_frequency_eV": 1.01, "resistivity_times_mean_free_path_along_best_axis_1e-16_ohm_m2": 47.1, "resistivity_times_mean_free_path_along_worst_axis_1e-16_ohm_m2": 78.9, "spin_polarisation_of_current_percent": -100}, "structure": {"cell": {"a": 10.099, "b": 5.891, "c": 5.895, "beta": 124.73}, "sites": [["Sr", "4i", 0.2471, 0, 0.7287], ["Ca", "2a", 0, 0, 0], ["Nb", "2d", 0, 0.5, 0.5], ["O", "4i", 0.2719, 0, 0.1738], ["O", "8j", 0.0555, 0.2646, 0.3262]], "relaxed_in": "r²SCAN", "starting_structure": "a calculated one from the Alexandria database"}, "ground_state": {"method": "r²SCAN", "program": "dft", "energy_above_hull_meV_per_atom": 109, "magnetic_order": "ferromagnetic"}, "notes_on_the_results": {"notes": ["The plasma frequency is 1.01 eV at 11° from c, 0.87 at 11° from the normal to the bc plane and 0.75 along b, with a root mean square of 0.89.", "The resistivity times λ is 47.1 × 10⁻¹⁶ Ω m² at 13° from c, 62.9 at 13° from the normal to the bc plane and 78.9 along b, with a harmonic mean of 60.2.", "The mean plasma frequency is 0.01 eV for the majority spin and 0.89 eV for the minority spin, which add in squares. In these sums the two spins have 0.00 and 0.56 states per eV and atom. With one relaxation time, the current's spin polarisation is 100%, in favour of the minority spin.", "The remaining notes are on the crystal's structure and ground state.", "The crystal's carriers and moments are those of holes in its anions' p bands. A functional without exact exchange spreads such holes too far, and so can a hybrid on the same symmetric structure. A real crystal would probably trap them, on single anions or in bonds between two, and not be a magnetic metal."]}, "run_times": {"this_property": ["r²SCAN single point with band energies, 10 runs (10 atoms, 576 k-points, spin-polarised): from 22 s (bands at 150 k-points) to 37 s (bands at 932 k-points) on 16 vCPUs (AMD EPYC), summing to 4.6 min.", "BoltzTraP2, band interpolation and Boltzmann transport, 4 runs (10 atoms, 12 bands): from 5 s (150 irreducible k-points) to 57 s (2,796 irreducible k-points) on 4 vCPUs (AMD EPYC), summing to 79 s.", "Together these used 79 vCPU-minutes."]}}